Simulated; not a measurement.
{"formula": "BaEr2ZnO5", "space_group": "Pnma", "property": "the electronic and static permittivities, Born charges and optical vibrations at Γ", "method": {"name": "a repeat of the dielectric response, starting from the crystal as relaxed in r²SCAN", "program": "VASP 6.6.1", "run_in": "r²SCAN", "the_first_calculation_was_run_in": "r²SCAN", "as_run": ["VASP calculated the response to a field from finite fields, and the vibrations at Γ from displacements in r²SCAN, for the crystal as our DFT code relaxed it."], "by_quantity": ["birefringence: r²SCAN, of the electrons alone, at long wavelengths; in size", "refractive index: r²SCAN, of the electrons alone, at long wavelengths"], "the_first_calculation_in_general": "Perturbation theory gives the electronic permittivity and, except in most magnets, the Born charges. Where it can't take the ground state's functional, another stands in. Harmonic vibrations give the ions' part. Against measurements, r²SCAN's electronic permittivity was typically 5% off (HSE06's 2%), at worst 31% high or 66% low, and the top frequency 3%. Across 120 crystals, r²SCAN's static permittivity was typically 4% off below 20, and 21% above. Our DFT code gives the electrons' response and force constants. A repeat uses VASP. Our own scripts take slopes where runs give only forces or Berry phases, impose symmetry and sum rules, find the modes, and apply Gonze and Lee's formulas.", "caveats": ["VASP's response to a field is on a fixed k-mesh, and unlike our DFT code's has no test of its own error.", "Our PAW files hold the 4f electrons of Er in the core, as those of a trivalent ion, so its 4f moments and levels are left out unless a method treats that shell by name."]}, "notes": ["VASP calculated the response to a field from finite fields, and the vibrations at Γ from displacements in r²SCAN, for the crystal as our DFT code relaxed it.", "VASP's response to a field is on a fixed k-mesh, and unlike our DFT code's has no test of its own error. We set its finite fields up to 2.5 times as strong as those from which VASP warns of tunnelling.", "The f projector that our DFT code uses for Er was set by agreement with VASP, so the two codes aren't wholly independent here."], "values": {"electronic_permittivity": 4.18, "static_permittivity": 18.5, "refractive_index": 2.045, "birefringence": 0.018, "lowest_optical_vibration_at_Γ_in_cm⁻¹": 54, "highest_vibration_at_Γ_without_the_longitudinal_shift_in_cm⁻¹": 616, "highest_vibration_at_Γ_with_the_longitudinal_shift_in_cm⁻¹": 616}, "structure": {"cell": {"a": 12.22, "b": 5.662, "c": 7}, "sites": [["Ba", "4c", 0.1007, 0.25, 0.0776], ["Er", "4c", 0.2079, 0.25, 0.6207], ["Er", "4c", 0.4255, 0.25, 0.9008], ["Zn", "4c", 0.3492, 0.25, 0.309], ["O", "4c", 0.3984, 0.25, 0.5771], ["O", "8d", 0.0658, 0.5014, 0.6645], ["O", "8d", 0.2247, 0.0002, 0.3605]], "relaxed_in": "r²SCAN", "starting_structure": "a measured one from the Crystallography Open Database"}, "notes_on_the_results": {"notes": ["Electronic permittivity ε∞, with the ions held: 4.22 along a, 4.18 along b and 4.14 along c, with a mean of 4.18. Well below the gap and above the vibrations, the mean gives a refractive index of 2.045, and the birefringence is 0.018.", "Born charges in e, as means over directions, with their range over an element's sites: Ba +2.77, Er +3.68 to +3.79, Zn +2.08, O −2.50 to −2.42.", "Static permittivity, with the ions free and the cell held: 17.6 along a, 19.9 along b and 18.0 along c, with a mean of 18.5. Of the 14.3 that the ions add to the mean, 1.98 comes from the vibration at 278 cm⁻¹ (kinetic energy 79% O and 12% Er), 1.80 from that at 221 cm⁻¹ (88% O and 12% Zn) and 1.72 from that at 295 cm⁻¹ (79% O and 17% Zn). The lowest vibration that adds 0.1 or more is at 74 cm⁻¹ (69% Ba and 27% Er), and adds 0.12. The polar vibrations' mean frequency, weighted by what each adds and taken over inverse squares, is 175 cm⁻¹.", "Optical vibrations at Γ, without the longitudinal shift, run from 54 to 616 cm⁻¹, and number 105. The lowest one's kinetic energy is 54% Er, 20% Ba and 17% O, and the highest one's 99% O. With the field that a long polar wave brings, the polar vibrations reach 614 cm⁻¹ at most, so the highest frequency is still the 616 of one that isn't polar."]}, "run_times": {"this_calculation": ["VASP, r²SCAN finite-field permittivity and Born charges with their ground state (36 atoms, 32 k-points): 2.6 h on 16 vCPUs (AMD EPYC).", "VASP, r²SCAN forces in one displaced cell for Γ phonons, 32 runs (36 atoms, 24 k-points): 8.9 to 39 min each on 16 vCPUs, summing to 8.3 h.", "Together these used 175 vCPU-hours."]}}